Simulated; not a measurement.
{"material": "amorphous In₂₀Ge₁₇Te₆₃", "nominal_atomic_percent": {"Ge": 17.0, "In": 20.0, "Te": 63.0}, "how_its_cells_were_made": "A learned potential (a NEP) cooled 6 melts of about 100 atoms (starting temperature 1200 K) at 0.7 K/ps, under 0.3 GPa, and another, PET-MAD, annealed them. VASP, in r²SCAN+rVV10 without spin, then relaxed each glass's atoms and volume at 0 K. The melts were cooled under a load, which was chosen to bring six trial glasses near their measured densities. So fast a quench leaves more disorder than a real glass has, and the composition may really crystallise or unmix.", "cell": "Number 2 of 6. One cell's values scatter about the glass's.", "atoms_in_the_cell": {"Ge": 17, "In": 20, "Te": 63}, "structure": {"method": "A learned potential's quench, last relaxed in r²SCAN+rVV10 by our DFT code.", "cubic_cell_side_angstrom": 14.91, "positions_angstrom": {"Ge": [[11.37, 11.51, 8.83], [4.15, 8.03, 3.21], [3.09, 4.98, 10.34], [5.82, 6.75, 6.94], [11.53, 2.07, 8.41], [1.75, 2.94, 13.59], [7.96, 4.59, 8.47], [10.6, 11.37, 4.38], [0.83, 5.57, 3.08], [8.36, 3.74, 13.23], [5.0, 14.63, 3.61], [8.03, 1.11, 9.81], [8.94, 14.77, 3.12], [1.54, 14.55, 5.32], [9.94, 6.58, 11.46], [8.8, 13.5, 7.06], [8.15, 8.15, 4.45]], "In": [[12.67, 4.98, 5.25], [3.32, 11.16, 14.87], [6.05, 4.22, 3.9], [13.47, 9.53, 11.7], [10.84, 11.0, 14.11], [1.92, 11.38, 9.68], [7.61, 7.94, 14.78], [8.31, 11.84, 11.17], [14.68, 10.68, 6.22], [12.43, 8.29, 3.55], [3.2, 6.75, 14.35], [6.01, 7.55, 10.65], [13.54, 4.86, 9.89], [4.08, 3.02, 6.64], [13.4, 2.32, 1.92], [2.89, 11.34, 3.71], [4.99, 2.67, 12.5], [0.28, 2.24, 8.44], [2.1, 14.64, 0.94], [10.4, 14.6, 13.2]], "Te": [[10.89, 2.46, 13.65], [8.09, 7.29, 8.75], [12.63, 6.49, 11.91], [13.69, 12.68, 11.06], [13.64, 2.17, 10.77], [14.61, 3.01, 4.64], [8.88, 9.18, 2.15], [5.52, 6.59, 1.23], [14.63, 9.24, 14.21], [10.29, 1.56, 4.53], [12.0, 8.81, 0.51], [6.1, 1.64, 5.2], [1.44, 12.97, 12.0], [0.24, 12.85, 7.93], [10.02, 14.22, 10.39], [5.53, 5.48, 12.52], [0.92, 5.36, 13.29], [3.88, 7.53, 8.8], [11.44, 12.99, 6.44], [8.51, 12.66, 14.12], [12.89, 9.14, 7.94], [9.62, 6.06, 14.14], [7.09, 0.88, 12.29], [7.14, 0.75, 1.36], [8.68, 11.03, 8.29], [5.04, 10.42, 2.13], [4.62, 10.68, 9.32], [1.76, 7.78, 1.83], [1.11, 12.03, 1.6], [6.62, 9.54, 12.61], [2.2, 9.41, 5.63], [13.31, 10.99, 3.8], [8.36, 5.59, 4.95], [13.36, 1.22, 6.49], [3.84, 13.12, 5.65], [10.6, 9.83, 11.51], [14.56, 7.01, 5.1], [6.25, 14.44, 8.42], [0.36, 8.88, 9.62], [4.13, 13.76, 14.11], [10.58, 2.56, 1.5], [7.66, 13.01, 4.65], [9.46, 3.87, 10.69], [10.47, 8.83, 5.7], [3.66, 5.29, 5.02], [2.68, 9.21, 12.94], [13.58, 5.3, 1.22], [3.86, 2.9, 0.18], [7.0, 3.53, 1.34], [12.8, 13.07, 13.74], [11.47, 4.74, 7.77], [1.01, 4.98, 8.32], [2.57, 2.14, 11.22], [11.0, 13.56, 1.84], [5.36, 3.71, 9.09], [5.55, 13.01, 10.64], [6.1, 9.16, 5.68], [2.55, 0.87, 7.59], [11.27, 5.68, 2.85], [2.68, 1.22, 3.26], [13.29, 14.54, 2.98], [14.89, 1.22, 14.5], [9.04, 1.69, 7.09]]}}, "density": {"method": "The volume that VASP's r²SCAN+rVV10 gave after the learned potential's quench.", "known_error": "It was about 4% under the measured density in 32 chalcogenide glasses and films.", "g_per_cm3": 5.8}, "thermal_conductivity": {"method": "Calculated by the harmonic theory of Allen and Feldman, in r²SCAN+rVV10 without spin, by our plane-wave PAW DFT code. That relaxed the cell's atoms again at its volume, to 0.003 eV/Å, and found its force constants by perturbation theory, at 300 eV and Γ. They were interpolated to 4×4×4 wavevectors. The long-ranged forces of the Born charges are left out in this cell, where the filled and empty levels at that k-point, which may be a defect's, lie within 0.5 eV, and the levels there are smeared by 0.05 eV. A mode's diffusivity sums its couplings to the others by the heat flux, and we gave that sum's delta function a Gaussian's standard deviation of 0.29 meV, which is four spacings of the lower half of the modes. The modes have Bose–Einstein statistics, and the structure is frozen at every temperature. Anharmonicity, the long free paths of sound waves, any electrons' heat and a film's interfaces are left out.", "known_error": "It usually reads low, and it failed its check on changes. For about 35 chalcogenide glasses and films at room temperature, it gave a median of about 0.75 of the measured value, and 0.6 to 1.15 for eight in ten. Most bulk selenides read about 0.7, as did Ge₂Sb₂Te₅, the best-measured film, while one laboratory's films and two Te-rich glasses mostly read high. It followed the changes among bulk Ge–Ga–Se glasses, but among like tellurides it did worse than assuming none. Other temperatures are unchecked, and many such glasses soften or crystallise below 600 K.", "at_300_k_w_per_m_k": 0.151, "along_x_y_and_z_at_300_k_w_per_m_k": [0.152, 0.146, 0.153], "by_temperature_w_per_m_k": {"100 K": 0.141, "150 K": 0.146, "200 K": 0.149, "250 K": 0.15, "300 K": 0.151, "400 K": 0.151, "500 K": 0.151, "600 K": 0.152}}, "run_times": ["r²SCAN+rVV10 relaxation, perturbation theory and Allen–Feldman sums in our DFT code (100 atoms): 3,005 s on 16 vCPUs (AMD EPYC)."]}